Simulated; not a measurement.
{"formula": "Y3Cu3Sb4", "space_group": "I-43d", "property": "point defect", "of": {"defect": "Sb vacancy"}, "method": {"name": "HSE06 supercell at one k-point, with the atoms held where r²SCAN left them after a search in PBEsol, and corrected for its size", "program": "VASP 6.6.1, with our DFT code for the band gap and the permittivities, and pydefect 0.10.1 for the correction", "known_error": "Seven anion vacancies' levels were 0.5 eV from measured ones on average."}, "notes": ["Charges from +3 to −3 were calculated, in a supercell of 60 atoms whose images lie 9.6 Å apart. There, at one mean-value k-point, away from Γ, VASP relaxed 20 defect structures with PBEsol, and then, with r²SCAN, the best at each charge that the defect held. A relaxation stops, often at its first step in the second functional, once it is predicted to gain under 4 meV more in the first or 8 meV in the second, and that gain is counted. One that runs out of steps may have up to 50 meV left. The size correction (after Kumagai and Oba) uses a static permittivity of 28, from our DFT code's perturbation theory with r²SCAN. That functional gives this crystal a direct gap of only 0.48 eV, so the permittivity is a rough one, from a coarse k-mesh that avoids the points of high symmetry."], "caution": "Some of these results are doubtful; see the notes after them.", "values": {"host_band_gap_eV": 0.63}, "structure": {"cell": {"a": 9.569}, "sites": [["Y", "12a", 0.375, 0, 0.25], ["Cu", "12b", 0.875, 0, 0.25], ["Sb", "16c", 0.0782, 0.0782, 0.0782]], "relaxed_in": "r²SCAN", "starting_structure": "a calculated one from the Materials Project"}, "ground_state": {"method": "r²SCAN", "program": "our DFT code", "energy_above_hull_meV_per_atom": 8, "magnetic_order": "none"}, "notes_on_the_results": {"notes": ["VASP then ran HSE06 on six of the defect's structures and on the perfect cell, with the atoms held. Those are the states that were stable in r²SCAN or might become so, and the hybrid hasn't tested any other charge. The valence-band top is the perfect cell's highest level, moved by r²SCAN's step from its k-point to the true top, and the gap of 0.6 eV is HSE06's by our DFT code. These values leave out spin–orbit coupling, which narrows the ground state's gap by 0.09 eV.", "At a charge of +1 it was run only without spin, between two states that have spin. So a lower state there may have been missed, and the level that skips it isn't settled.", "A carrier is widely spread in the hybrid. In so small a cell its exchange with itself and the size correction then make its level too deep, so that isn't settled. In our tests such acceptors came out 0.15 to 0.35 eV deeper than measured.", "As the Fermi level rises through the gap, the defect's charge seems to go from +2 to 0, then −1. (+2/0) isn't settled, and came out 0.07 eV above the valence-band top and 0.55 eV below the conduction-band bottom. It takes more than one electron at once, but there the charge +1 lies 0.06 eV higher, so near that a negative U isn't shown. (0/−1) isn't settled, and came out 0.48 eV above the valence-band top and 0.15 eV below the conduction-band bottom.", "Counting from the valence-band top, the study from r²SCAN's energies, in the same gap, has (+1/0) at 0.09 eV; (0/−1) at 0.27 eV.", "At a charge of +2, with one unpaired electron and 42% of the atoms' spin on four Y, its 3 nearest Cu (at first 2.65 Å away) move about 0.1 Å outwards. At a charge of 0, with one unpaired electron, one Cu atom nearby moves 2.9 Å, into the empty site, and then has 2 Cu at 2.46 to 2.49 Å and 5 Y at 2.91 to 3.46 Å. At a charge of −1, one Cu atom nearby moves 2.9 Å, into the empty site, and then has 2 Cu at 2.43 to 2.48 Å and 5 Y at 2.83 to 3.40 Å.", "At a charge of +2 a carrier has a wide orbital, which in so small a cell gains up to 0.10 eV too much by exchange with itself, so it may be bound that much less.", "That near the valence-band top, and at so high a charge, (+2/0) may not lie in the gap at all, given the error of the correction for the cell's size.", "At a charge of 0 and −1 it has in effect become Cu on Sb's site beside a vacancy of Cu. No barrier to that change was calculated, so a plain vacancy may persist, with other levels. Only the nearest neighbours are listed, so longer bonds may be left out.", "The remaining notes are on the crystal's structure and ground state.", "In r²SCAN, a gap as narrow as this crystal's is often half the real one, or less."]}, "run_times": {"this_property": ["Our DFT code, r²SCAN single point (20 atoms, 3×3×3 k-mesh): 8 s on 4 vCPUs (Intel Xeon 6975P-C).", "Our DFT code, HSE06 single point with band energies (20 atoms, 32 k-points, bands at 1 k-point): 2.5 min on 16 vCPUs (AMD EPYC).", "Our DFT code, r²SCAN single point with band energies (20 atoms, 4×4×4 k-mesh, bands at 4 k-points): 22 s on 4 vCPUs (AMD EPYC).", "Our DFT code, r²SCAN DFPT permittivity and Born charges with their ground state (20 atoms, 3×3×3 k-mesh): 4.9 min on 16 vCPUs (AMD EPYC).", "Our DFT code, r²SCAN DFPT Γ-point phonons with their ground state (20 atoms, 3×3×3 k-mesh): 21 min on 16 vCPUs (AMD EPYC).", "pydefect, finite-size charge corrections, 28 runs: 2 to 4 s each on 4 vCPUs, summing to 70 s.", "Its runs, timed or not, include those on the perfect crystal, and the semilocal search for the defect's structures."]}}